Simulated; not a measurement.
{"formula": "Ge3TeSe2", "space_group": "P3m1", "property": "point defect", "of": {"defect": "Te on Se's site", "site": ["Se", "1b", "1/3", "2/3", 0.8038]}, "method": {"name": "HSE06 supercell at one k-point, with the atoms held where r²SCAN+rVV10 left them after a search in PBEsol, and corrected for its size", "program": "VASP 6.6.1, with our DFT code for the band gap and the permittivities, and pydefect 0.10.1 for the correction"}, "notes": ["Charges from +2 to −2 were calculated, in a supercell of 54 atoms whose images lie 12.0 Å apart. There, at one mean-value k-point, away from Γ, VASP relaxed 16 defect structures with PBEsol, and then, with r²SCAN+rVV10, the best at each charge that the defect held. A relaxation stops, often at its first step in the second functional, once it is predicted to gain under 4 meV more in the first or 8 meV in the second, and that gain is counted. One that runs out of steps may have up to 50 meV left. The size correction (after Kumagai and Oba) uses a static permittivity of 35 to 99 by axis. Of two sites it is on the one that is lowest at a charge of 0, by 0.00 eV in PBEsol. Its other charges were started only there, and on another site its levels may differ.", "An electron that might trap itself beside it wasn't sought. Only the nearest neighbours are listed, so longer bonds may be left out.", "The remaining notes are on the crystal's structure and ground state.", "Without spin–orbit coupling, a narrow gap in r²SCAN+rVV10 of a compound of Sb, Te, Hg or Tl can be too wide as well as too narrow.", "With spin–orbit coupling a gap in r²SCAN+rVV10 is usually too narrow, so it needn't be nearer the real one than the gap without."], "values": {"host_band_gap_eV": 0.69, "stable_charges": [0], "transition_levels": []}, "structure": {"cell": {"a": 4.007, "c": 10.456}, "sites": [["Ge", "1a", 0, 0, 0], ["Ge", "1b", "1/3", "2/3", 0.323], ["Ge", "1c", "2/3", "1/3", 0.6801], ["Te", "1a", 0, 0, 0.4702], ["Se", "1b", "1/3", "2/3", 0.8038], ["Se", "1c", "2/3", "1/3", 0.1246]], "relaxed_in": "r²SCAN+rVV10", "starting_structure": "a calculated one from the Open Quantum Materials Database"}, "ground_state": {"method": "r²SCAN+rVV10", "program": "our DFT code", "energy_above_hull_meV_per_atom": 55, "magnetic_order": "none"}, "notes_on_the_results": {"notes": ["VASP then ran HSE06 on one of the defect's structures and on the perfect cell, with the atoms held. Those are the states that were stable in r²SCAN or might become so, and the hybrid hasn't tested any other charge. The valence-band top is the perfect cell's highest level, moved by r²SCAN's step from its k-point to the true top, and the gap of 0.7 eV is HSE06's by our DFT code. These values leave out spin–orbit coupling, which narrows the ground state's gap by 0.12 eV.", "The defect is neutral at every Fermi level, with no level found in the gap. No positive state was found to be stable in the gap. No negative state was found to be stable in the gap.", "Counting from the valence-band top, the study from r²SCAN+rVV10's energies, in the same gap, has no level in the gap.", "At a charge of 0, it has 6 Ge at 2.76 to 3.15 Å, where Se had 6 Ge at 2.65 to 3.09 Å."], "on_the_method": {"known_error": "This sort of defect wasn't checked systematically, but donors' levels deeper than 0.1 eV were 0.3 eV from measured ones on average, and anion vacancies' 0.5 eV."}}, "run_times": {"this_property": ["Our DFT code, r²SCAN single point, 2 runs (6 atoms): 5 s (72 k-points) and 8 s (243 k-points) on 4 vCPUs.", "Our DFT code, r²SCAN single point with band energies (6 atoms, 192 k-points, bands at 124 k-points): 11 s on 16 vCPUs (Intel Xeon).", "Our DFT code, r²SCAN single point with band energies, 2 runs (6 atoms, 192 k-points): 6 s (bands at 15 k-points) and 14 s (bands at 39 k-points) on 4 vCPUs.", "Our DFT code, HSE06 single point with band energies, 2 runs (6 atoms, 144 k-points): 58 s (bands at 1 k-point) and 1.9 min (bands at 5 k-points) on 16 vCPUs.", "Our DFT code, r²SCAN single point with band energies (6 atoms, 144 k-points, bands at 4 k-points): 9 s on 4 vCPUs (Intel Xeon Platinum 8488C).", "Our DFT code, r²SCAN DFPT Γ-point phonons, permittivity and Born charges with their ground state (6 atoms, 243 k-points, 1,125-point k-mesh for the density and further k-points of its own for the field's response): 12 min on 4 vCPUs (Intel Xeon Platinum 8488C).", "pydefect, finite-size charge corrections, 12 runs: 2 to 3 s each on 4 vCPUs (AMD EPYC), summing to 31 s.", "Its runs, timed or not, include those on the perfect crystal, and the semilocal search for the defect's structures."]}}